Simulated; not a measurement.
{"formula": "FeSi", "space_group": "P2_13", "property": "the elastic constants, and the bulk, shear and Young's moduli, in a hybrid", "method": {"name": "small strains in a hybrid, starting from the crystal as relaxed in B3LYP", "program": "dft", "run_in": "B3LYP", "as_run": ["The DFT code strained the relaxed crystal in B3LYP. Its stresses aren't corrected for its coarse k-mesh, since r²SCAN may not hold this insulator's state."], "in_general": "The crystal is strained slightly along each independent direction, in the hybrid that relaxed it and its own magnetic order. Each cell's atoms are relaxed on a coarse k-mesh, and r²SCAN's change of stress on a fine one corrects for that, except in a magnetic or correlated insulator, or where a strain nearly closes r²SCAN's gap. The moduli are Hill's means at 0 K. The DFT code relaxes the crystal and each strained cell's atoms, and gives the stresses. Our own scripts combine them and fit the constants."}, "caution": "Some of these results are doubtful; see the notes after them.", "values": {"bulk_modulus_in_GPa": 136, "shear_modulus_in_GPa": 106, "Young's_modulus_in_GPa": 252}, "structure": {"cell": {"a": 4.543}, "sites": [["Fe", "4a", 0.115, 0.115, 0.115], ["Si", "4a", 0.4056, 0.4056, 0.4056]], "relaxed_in": "B3LYP", "starting_structure": "a calculated one from the Materials Project"}, "notes_on_the_results": {"notes": ["The DFT code strained the relaxed crystal in B3LYP. Its stresses aren't corrected for its coarse k-mesh, since r²SCAN may not hold this insulator's state.", "Elastic constants in GPa (atoms relaxed under strains of about 1%, averaged over magnetic domains): C₁₁ = 253, C₁₂ = 77.0, C₄₄ = 120.", "A polycrystal, by Hill's mean: bulk modulus 136 GPa, shear modulus 106 GPa, Young's modulus 252 GPa, Poisson's ratio 0.19."]}, "run_times": {"this_calculation": ["B3LYP relaxation in a fixed cell for the elastic constants, 9 runs (16 atoms, 64 k-points, spin-polarised): from 6.8 min (2 steps) to 30 min (5 steps) on 16 vCPUs, summing to 2.8 h."]}}